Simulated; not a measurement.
{"formula": "HfTiZn2", "space_group": "Fm-3m", "property": "Bader charges", "method": {"name": "r²SCAN, with Bader's analysis of the density", "program": "our DFT code", "known_error": "In our tests on over 100 crystals, our DFT code's and VASP's mean charges of an element differed by 0.01 e in the median, and by about 0.3 e at most, in perchlorates, where our DFT code's match a calculation with all the electrons."}, "notes": ["A Bader charge is not an oxidation state: in a salt it's usually smaller, and in an alloy it also counts how the atoms share the space.", "Our own script averages the atoms' charges, and gives any maximum of the density on a bond between two like atoms of a non-metal or metalloid to those atoms.", "Electrons between the atoms, as in an electride, count as an atom's unless the density has a maximum there.", "The values leave out spin–orbit coupling."], "caution": "The crystal's structure or ground state is in some doubt; see the notes after the results.", "structure": {"cell": {"a": 6.409}, "sites": [["Hf", "4a", 0, 0, 0], ["Ti", "4b", 0.5, 0.5, 0.5], ["Zn", "8c", 0.25, 0.25, 0.25]], "relaxed_in": "r²SCAN", "starting_structure": "a calculated one from the Materials Project"}, "values": {"mean_charges_e": {"Hf": 1.1, "Ti": 1.07, "Zn": -1.08}, "mean_basin_volumes_Å3": {"Hf": 16.2, "Ti": 12.4, "Zn": 18.6}}, "ground_state": {"method": "r²SCAN", "program": "our DFT code", "energy_above_hull_meV_per_atom": 31, "magnetic_order": "antiferromagnetic", "kind_of_order_is_decided_in_this_method": false}, "notes_on_the_results": {"notes": ["The remaining notes are on the crystal's structure and ground state.", "The magnetic order is undecided, since the lowest states are too close to rank with confidence. Only some starts reach its moments, and DFT often gives such a metal moments that the real one lacks, so this one's may not be real."]}, "run_times": {"this_property": ["Our DFT code, r²SCAN single point with Bader charges (8 atoms, 1,728 k-points, spin-polarised): 38 s on 16 vCPUs (AMD EPYC)."]}}